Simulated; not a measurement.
{"material": "CuZn(110) on B-ended AlB₂(10−14) (aluminium diboride structure)", "family": "metal films on borides", "design": {"metal": "CuZn(110)", "substrate": "AlB2(10-14):B"}, "interface": "CuZn(110) on B-ended AlB₂(10−14) (aluminium diboride structure)", "metal_structure": "caesium chloride", "model": "A clean film on a clean face, at 0 K. It is strained to a common cell with at least six of its atoms to a layer, and never to a smaller one or a multiple of that, even where the two lattices match, so it usually meets the face at many different sites. The work of adhesion is the work to part them, or twice the metal's surface energy if that is less. The contact angle follows from it by the Young–Dupré equation.", "method": "r²SCAN+rVV10 with PAW at 450 eV, in the DFT code. The learned potential PET-MAD searched for the face's reconstruction and the film's placing, and DFT relaxed the lowest that it found, with the ceramic's lower half held and the film's outer layers rigid. There is no dipole correction. Each material's crystal and surface energy, and an insulator's band edges, were calculated once beforehand, and aren't among this design's timed runs.", "check_against_measurements": {"summary": "The work of adhesion was compared with published wetting, mostly read at second hand (Samsonov 1973, Passerone 2006 and 2007, and others). Nearly all is of liquid drops, whose works were divided by 0.78, the median ratio of the liquids' measured tensions to the calculated surface energies. On 18 pairs, changes were 1.21 J/m² off, against 1.36 for predicting none. All 18 were calculated to wet fully, though 13 were measured at over 90°, perhaps on oxidised faces. Each value is then twice the metal's surface energy, whatever the substrate. With one disputed pair, Cu on TiB₂, the method is no better than predicting no change. The height is unchecked. Those pairs are all on TiB₂, ZrB₂ and HfB₂, so the other borides are unchecked, as are films of Sb, Bi and compounds.", "properties": {"work of adhesion": {"bar": "missed, with an error in a change of 1.21 J/m² where at most 0.45 was allowed, and 55% of signs right where 80% were needed", "least_change_taken_as_resolved": "1.3 J/m²"}}}, "warnings": ["This face's ending names its highest atoms, or an ionic crystal's highest cation, which needn't make up its whole outer plane.", "The film is perfectly ordered, and none of its elements is let gather at a face. Its contact angle is only formal."], "work_of_adhesion_J_per_m2": 2.57, "work_to_part_J_per_m2": 2.57, "work_to_part_before_sides_relax_J_per_m2": 2.98, "work_to_part_by_PET_MAD_J_per_m2": 2.28, "given_back_as_sides_relax_J_per_m2": {"film": 0.27, "ceramic": 0.14}, "contact_angle_degrees": 54, "metal_surface_energy_J_per_m2": 1.61, "ceramic_surface_energy_mean_of_both_faces_J_per_m2": 1.82, "first_layer_above_highest_ceramic_atom_angstrom": 1.5, "first_layer_to_nearest_ceramic_atom": {"Cu–B": {"least_angstrom": 2.07, "mean_angstrom": 2.55, "film_atoms": 8, "film_atoms_near_the_least": 5, "near_means_within_angstrom": 0.35}, "Cu–Al": {"least_angstrom": 2.39, "mean_angstrom": 3.0, "film_atoms": 8, "film_atoms_near_the_least": 4, "near_means_within_angstrom": 0.35}, "Zn–B": {"least_angstrom": 2.16, "mean_angstrom": 2.57, "film_atoms": 8, "film_atoms_near_the_least": 5, "near_means_within_angstrom": 0.35}, "Zn–Al": {"least_angstrom": 2.59, "mean_angstrom": 3.04, "film_atoms": 8, "film_atoms_near_the_least": 4, "near_means_within_angstrom": 0.35}}, "in_the_top_angstrom_of_a_cell_of_the_bare_face": "4 B and 2 Al", "area_angstrom2": 97.6, "film_principal_strains": [0.0613, -0.0375], "angle_as_laid_between_film_shortest_in_plane_bond_and_face_shortest_repeat_degrees": 15.6, "k_mesh": [3, 3, 1], "crystals": ["AlB₂ is indexed in P6/mmm, with a = 2.994 Å, c = 3.259 Å, as DFT relaxed it. It started from the Materials Project's entry mp-944, which PET-MAD relaxed first.", "CuZn is indexed in Pm-3m, with a = 2.906 Å, as DFT relaxed it. It started from the Crystallography Open Database's entry 9008814, which PET-MAD relaxed first."], "structure_relaxed_by_PET_MAD": {"cell_angstrom": [[4.333, 7.866, 0.0], [-8.077, 7.866, 0.0], [0.0, 0.0, 26.859]], "elements": ["B", "B", "B", "B", "B", "B", "Al", "Al", "Al", "B", "B", "B", "B", "B", "B", "Al", "Al", "Al", "B", "B", "B", "B", "B", "B", "Al", "Al", "Al", "B", "B", "B", "B", "B", "B", "Al", "Al", "Al", "B", "B", "B", "B", "B", "B", "Al", "Al", "Al", "B", "B", "B", "B", "B", "B", "Al", "Al", "Al", "B", "B", "B", "B", "B", "B", "Al", "Al", "Al", "B", "B", "B", "B", "B", "B", "Al", "Al", "Al", "B", "B", "B", "B", "B", "B", "Al", "Al", "Al", "B", "B", "B", "B", "B", "B", "Al", "Al", "Al", "B", "B", "B", "B", "B", "B", "Al", "Al", "Al", "Zn", "Zn", "Zn", "Zn", "Zn", "Zn", "Zn", "Zn", "Cu", "Cu", "Cu", "Cu", "Cu", "Cu", "Cu", "Cu", "Zn", "Zn", "Zn", "Zn", "Zn", "Zn", "Zn", "Zn", "Cu", "Cu", "Cu", "Cu", "Cu", "Cu", "Cu", "Cu", "Zn", "Zn", "Zn", "Zn", "Zn", "Zn", "Zn", "Zn", "Cu", "Cu", "Cu", "Cu", "Cu", "Cu", "Cu", "Cu", "Zn", "Zn", "Zn", "Zn", "Zn", "Zn", "Zn", "Zn", "Cu", "Cu", "Cu", "Cu", "Cu", "Cu", "Cu", "Cu"], "positions_angstrom": [[0.961, 6.293, 13.596], [-0.468, 3.636, 13.602], [2.434, 8.896, 13.582], [0.994, 4.559, 13.434], [-0.418, 1.913, 13.441], [2.434, 7.179, 13.379], [-2.399, 8.137, 13.114], [-3.889, 5.541, 13.148], [-0.976, 10.802, 13.188], [-7.015, 8.988, 12.953], [-4.17, 14.241, 12.91], [-5.59, 11.613, 12.95], [-5.556, 9.898, 12.765], [-7.027, 7.268, 12.819], [-4.136, 12.516, 12.781], [-0.85, 5.573, 12.542], [-2.332, 2.962, 12.557], [0.577, 8.244, 12.548], [-4.152, 9.102, 12.181], [-5.608, 6.486, 12.221], [-2.708, 11.73, 12.197], [-4.168, 7.405, 11.87], [-1.283, 12.65, 11.87], [-2.713, 10.028, 11.892], [2.067, 5.675, 11.741], [0.631, 3.052, 11.75], [3.526, 8.308, 11.739], [-2.697, 6.6, 11.437], [0.184, 11.854, 11.414], [-1.256, 9.236, 11.423], [-1.269, 7.532, 11.149], [-2.704, 4.901, 11.172], [0.176, 10.153, 11.158], [-6.002, 8.416, 10.987], [-3.117, 13.665, 10.987], [-4.555, 11.038, 10.984], [0.173, 6.742, 10.651], [-1.268, 4.118, 10.643], [1.611, 9.367, 10.627], [0.17, 5.034, 10.411], [-1.275, 2.412, 10.413], [1.611, 7.66, 10.408], [-3.161, 8.567, 10.097], [-4.609, 5.948, 10.104], [-1.719, 11.192, 10.107], [1.62, 4.234, 9.925], [0.174, 1.612, 9.921], [3.059, 6.859, 9.914], [-6.454, 10.389, 9.666], [-7.898, 7.769, 9.663], [-5.013, 13.015, 9.652], [-1.712, 6.069, 9.365], [-3.156, 3.447, 9.365], [-0.267, 8.691, 9.365], [-5.028, 9.605, 9.106], [-6.472, 6.982, 9.106], [-3.584, 12.227, 9.106], [-5.03, 7.896, 8.849], [-2.141, 13.14, 8.849], [-3.585, 10.518, 8.849], [1.177, 6.187, 8.588], [-0.267, 3.565, 8.588], [2.621, 8.81, 8.588], [-3.581, 7.098, 8.339], [-0.692, 12.342, 8.339], [-2.137, 9.72, 8.339], [-2.162, 8.025, 8.02], [-3.607, 5.403, 8.02], [-0.718, 10.647, 8.02], [-6.932, 8.946, 7.814], [-4.043, 14.19, 7.814], [-5.487, 11.568, 7.814], [-0.69, 7.216, 7.564], [-2.135, 4.594, 7.564], [0.754, 9.838, 7.564], [-0.691, 5.507, 7.35], [-2.136, 2.885, 7.35], [0.753, 8.129, 7.35], [-3.943, 9.012, 6.724], [-5.388, 6.39, 6.724], [-2.499, 11.634, 6.724], [0.753, 4.712, 6.796], [-0.691, 2.09, 6.796], [2.198, 7.335, 6.796], [2.181, 5.635, 6.53], [0.737, 3.013, 6.53], [3.625, 8.257, 6.53], [-2.53, 6.521, 6.093], [-3.975, 3.899, 6.093], [-1.086, 9.143, 6.093], [-5.839, 10.054, 6.08], [-7.284, 7.432, 6.08], [-4.395, 12.676, 6.08], [-5.896, 8.376, 5.984], [-3.007, 13.62, 5.984], [-4.451, 10.998, 5.984], [0.362, 6.635, 5.5], [-1.082, 4.013, 5.5], [1.806, 9.257, 5.5], [2.084, 7.791, 15.425], [-1.476, 4.823, 15.168], [0.286, 9.631, 15.099], [-3.112, 6.838, 15.281], [-2.101, 11.845, 15.281], [-4.786, 8.9, 14.85], [-3.819, 13.816, 15.043], [1.028, 2.981, 15.195], [0.807, 0.484, 14.958], [1.701, 5.371, 15.301], [-1.492, 2.355, 15.238], [-0.635, 7.246, 14.729], [-3.982, 4.241, 15.138], [-2.245, 9.35, 15.194], [-5.59, 6.415, 14.999], [-4.508, 11.39, 14.826], [-0.782, 1.125, 17.256], [0.211, 6.114, 17.154], [-2.885, 3.151, 17.187], [-1.739, 8.051, 17.234], [-4.938, 5.187, 17.236], [-3.713, 10.104, 17.108], [-6.938, 7.086, 17.15], [2.302, 4.052, 17.245], [2.861, 6.493, 17.282], [-0.35, 3.624, 17.229], [0.768, 8.548, 17.308], [-2.359, 5.597, 17.307], [-1.092, 10.524, 17.21], [-4.41, 7.652, 17.216], [-3.3, 12.544, 17.263], [-6.309, 9.484, 17.136], [2.148, 7.88, 19.304], [-1.028, 4.93, 19.304], [0.129, 9.846, 19.304], [-3.047, 6.896, 19.304], [-1.89, 11.813, 19.304], [-5.066, 8.863, 19.304], [-3.909, 13.779, 19.304], [0.992, 2.963, 19.304], [0.413, 0.505, 19.304], [1.57, 5.421, 19.304], [-1.606, 2.471, 19.304], [-0.449, 7.388, 19.304], [-3.625, 4.438, 19.304], [-2.468, 9.354, 19.304], [-5.644, 6.404, 19.304], [-4.488, 11.321, 19.304], [-0.596, 1.488, 21.359], [0.56, 6.404, 21.359], [-2.616, 3.455, 21.359], [-1.459, 8.371, 21.359], [-4.635, 5.421, 21.359], [-3.478, 10.338, 21.359], [-6.654, 7.388, 21.359], [2.58, 4.438, 21.359], [3.158, 6.896, 21.359], [-0.018, 3.946, 21.359], [1.139, 8.863, 21.359], [-2.037, 5.913, 21.359], [-0.88, 10.829, 21.359], [-4.056, 7.879, 21.359], [-2.9, 12.796, 21.359], [-6.076, 9.846, 21.359]]}, "structure_relaxed_by_DFT": {"cell_angstrom": [[4.333, 7.866, 0.0], [-8.077, 7.866, 0.0], [0.0, 0.0, 26.859]], "elements": ["B", "B", "B", "B", "B", "B", "Al", "Al", "Al", "B", "B", "B", "B", "B", "B", "Al", "Al", "Al", "B", "B", "B", "B", "B", "B", "Al", "Al", "Al", "B", "B", "B", "B", "B", "B", "Al", "Al", "Al", "B", "B", "B", "B", "B", "B", "Al", "Al", "Al", "B", "B", "B", "B", "B", "B", "Al", "Al", "Al", "B", "B", "B", "B", "B", "B", "Al", "Al", "Al", "B", "B", "B", "B", "B", "B", "Al", "Al", "Al", "B", "B", "B", "B", "B", "B", "Al", "Al", "Al", "B", "B", "B", "B", "B", "B", "Al", "Al", "Al", "B", "B", "B", "B", "B", "B", "Al", "Al", "Al", "Zn", "Zn", "Zn", "Zn", "Zn", "Zn", "Zn", "Zn", "Cu", "Cu", "Cu", "Cu", "Cu", "Cu", "Cu", "Cu", "Zn", "Zn", "Zn", "Zn", "Zn", "Zn", "Zn", "Zn", "Cu", "Cu", "Cu", "Cu", "Cu", "Cu", "Cu", "Cu", "Zn", "Zn", "Zn", "Zn", "Zn", "Zn", "Zn", "Zn", "Cu", "Cu", "Cu", "Cu", "Cu", "Cu", "Cu", "Cu", "Zn", "Zn", "Zn", "Zn", "Zn", "Zn", "Zn", "Zn", "Cu", "Cu", "Cu", "Cu", "Cu", "Cu", "Cu", "Cu"], "positions_angstrom": [[0.947, 6.308, 13.593], [-0.492, 3.666, 13.59], [2.382, 8.921, 13.573], [0.971, 4.579, 13.421], [-0.463, 1.944, 13.418], [2.402, 7.202, 13.363], [-2.414, 8.149, 13.107], [-3.908, 5.542, 13.152], [-1.015, 10.808, 13.191], [-7.057, 9.012, 12.94], [-4.197, 14.266, 12.892], [-5.616, 11.632, 12.93], [-5.588, 9.917, 12.759], [-7.05, 7.29, 12.824], [-4.164, 12.536, 12.768], [-0.871, 5.6, 12.554], [-2.398, 3.003, 12.616], [0.551, 8.245, 12.525], [-4.173, 9.115, 12.192], [-5.626, 6.498, 12.231], [-2.729, 11.744, 12.185], [-4.186, 7.418, 11.876], [-1.303, 12.662, 11.869], [-2.737, 10.04, 11.88], [2.062, 5.678, 11.736], [0.613, 3.061, 11.744], [3.512, 8.322, 11.73], [-2.724, 6.615, 11.41], [0.162, 11.866, 11.402], [-1.284, 9.248, 11.381], [-1.282, 7.536, 11.146], [-2.715, 4.907, 11.181], [0.16, 10.161, 11.148], [-6.015, 8.42, 10.997], [-3.124, 13.673, 10.996], [-4.566, 11.044, 10.984], [0.164, 6.74, 10.65], [-1.271, 4.116, 10.662], [1.606, 9.372, 10.639], [0.162, 5.032, 10.406], [-1.284, 2.413, 10.41], [1.605, 7.661, 10.405], [-3.184, 8.582, 10.082], [-4.629, 5.961, 10.094], [-1.739, 11.205, 10.091], [1.612, 4.236, 9.917], [0.165, 1.616, 9.916], [3.052, 6.858, 9.912], [-6.46, 10.389, 9.661], [-7.906, 7.769, 9.655], [-5.019, 13.016, 9.646], [-1.712, 6.069, 9.365], [-3.156, 3.447, 9.365], [-0.267, 8.691, 9.365], [-5.028, 9.605, 9.106], [-6.472, 6.982, 9.106], [-3.584, 12.227, 9.106], [-5.03, 7.896, 8.849], [-2.141, 13.14, 8.849], [-3.585, 10.518, 8.849], [1.177, 6.187, 8.588], [-0.267, 3.565, 8.588], [2.621, 8.81, 8.588], [-3.581, 7.098, 8.339], [-0.692, 12.342, 8.339], [-2.137, 9.72, 8.339], [-2.162, 8.025, 8.02], [-3.607, 5.403, 8.02], [-0.718, 10.647, 8.02], [-6.932, 8.946, 7.814], [-4.043, 14.19, 7.814], [-5.487, 11.568, 7.814], [-0.69, 7.216, 7.564], [-2.135, 4.594, 7.564], [0.754, 9.838, 7.564], [-0.691, 5.507, 7.35], [-2.136, 2.885, 7.35], [0.753, 8.129, 7.35], [-3.943, 9.012, 6.724], [-5.388, 6.39, 6.724], [-2.499, 11.634, 6.724], [0.753, 4.712, 6.796], [-0.691, 2.09, 6.796], [2.198, 7.335, 6.796], [2.181, 5.635, 6.53], [0.737, 3.013, 6.53], [3.625, 8.257, 6.53], [-2.53, 6.521, 6.093], [-3.975, 3.899, 6.093], [-1.086, 9.143, 6.093], [-5.839, 10.054, 6.08], [-7.284, 7.432, 6.08], [-4.395, 12.676, 6.08], [-5.896, 8.376, 5.984], [-3.007, 13.62, 5.984], [-4.451, 10.998, 5.984], [0.362, 6.635, 5.5], [-1.082, 4.013, 5.5], [1.806, 9.257, 5.5], [2.141, 7.765, 15.427], [-1.544, 4.818, 15.125], [0.396, 9.607, 14.999], [-3.117, 6.846, 15.267], [-2.155, 11.877, 15.274], [-4.753, 8.909, 14.839], [-3.882, 13.842, 15.036], [1.009, 2.981, 15.174], [0.814, 0.496, 14.948], [1.598, 5.379, 15.326], [-1.442, 2.335, 15.269], [-0.634, 7.25, 14.714], [-4.044, 4.219, 15.133], [-2.157, 9.381, 15.161], [-5.61, 6.43, 14.949], [-4.558, 11.417, 14.812], [-0.764, 1.133, 17.256], [0.19, 6.143, 17.169], [-2.872, 3.171, 17.159], [-1.744, 8.07, 17.209], [-4.954, 5.194, 17.215], [-3.681, 10.101, 17.066], [-6.939, 7.086, 17.128], [2.294, 4.045, 17.223], [2.858, 6.485, 17.282], [-0.344, 3.651, 17.216], [0.775, 8.574, 17.272], [-2.379, 5.616, 17.279], [-1.057, 10.536, 17.17], [-4.417, 7.65, 17.193], [-3.327, 12.547, 17.253], [-6.277, 9.479, 17.1], [2.147, 7.879, 19.276], [-1.029, 4.929, 19.276], [0.128, 9.846, 19.276], [-3.048, 6.896, 19.276], [-1.892, 11.812, 19.276], [-5.068, 8.862, 19.276], [-3.911, 13.779, 19.276], [0.99, 2.963, 19.276], [0.412, 0.504, 19.276], [1.569, 5.421, 19.276], [-1.607, 2.471, 19.276], [-0.451, 7.387, 19.276], [-3.627, 4.438, 19.276], [-2.47, 9.354, 19.276], [-5.646, 6.404, 19.276], [-4.489, 11.32, 19.276], [-0.598, 1.488, 21.331], [0.559, 6.404, 21.331], [-2.617, 3.454, 21.331], [-1.46, 8.371, 21.331], [-4.636, 5.421, 21.331], [-3.48, 10.337, 21.331], [-6.656, 7.387, 21.331], [2.578, 4.438, 21.331], [3.157, 6.896, 21.331], [-0.019, 3.946, 21.331], [1.137, 8.862, 21.331], [-2.039, 5.912, 21.331], [-0.882, 10.829, 21.331], [-4.058, 7.879, 21.331], [-2.901, 12.796, 21.331], [-6.077, 9.846, 21.331]]}, "run_times": ["search of a film's placings with PET-MAD (163 atoms): 154 s on 16 vCPUs (AMD EPYC).", "r²SCAN+rVV10 relaxation of a slab, 5 runs (64 to 163 atoms): 65 to 589 s each on 16 vCPUs (AMD EPYC, Intel Xeon)."]}